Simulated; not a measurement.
{"formula": "NiS", "space_group": "P6_3/mmc", "property": "relaxed structure and ground state", "method": {"name": "RPBE", "program": "dft", "in_general": "The crystal is relaxed with density functional theory in a plane-wave PAW code, using RPBE, a GGA functional, with spin. DFT starts from a learned potential's guess (PET-MAD or PET-OMat) where that lies near the starting structure, and from the starting structure too where the guess goes far. A few collinear magnetic orders are tried wherever a moment survives, and the relaxation keeps the starting symmetry unless such an order lowers it. All this is at 0 K, for perfectly ordered crystals, without zero-point energy, spin–orbit coupling, a Hubbard U or long-range dispersion forces.", "caveats": ["The ground state's runs didn't search the filling of the open d or f shell, so a state of lower energy, perhaps with a gap, may have been missed."]}, "values": {"volume_Å3_per_atom": 14.03, "density_g_per_cm3": 5.37, "formation_energy_eV_per_atom": -0.179, "band_gap_eV": 0.0, "magnetic_order": "antiferromagnetic", "net_spin_moment_μB_per_formula_unit": 0.0, "largest_atomic_spin_moment_μB": 0.68}, "structure": {"cell": {"a": 3.494, "c": 5.307}, "sites": [["Ni", "2a", 0, 0, 0], ["S", "2c", "1/3", "2/3", 0.25]], "relaxed_in": "RPBE", "starting_structure": "a measured one from the Crystallography Open Database", "before_relaxation": {"space_group": "P6_3/mmc", "cell": {"a": 3.439, "c": 5.351}, "sites": [["Ni", "2a", 0, 0, 0], ["S", "2c", "1/3", "2/3", 0.25]]}}, "measured": ["Measured at 300 K: a = 3.439 Å and c = 5.351 Å (Trahan et al., Physical Review B, 1970; COD 9009240). The relaxed volume is 2.4% larger."], "notes_on_the_results": {"notes": ["Relaxed NiS: space group P6_3/mmc, 4 atoms in the primitive cell, 14.03 Å³ per atom, 5.37 g/cm³", "Neighbours: Ni has 6 S at 2.41 Å and 2 Ni at 2.65 Å [NiS₆ octahedron]. S has 6 Ni at 2.41 Å.", "Formation energy: −0.179 eV per atom, from ferromagnetic fcc Ni (space group Fm-3m) and orthorhombic S₈ (space group Fddd).", "Magnetism: antiferromagnetic, with no net moment. Spins are opposed in all of the Ni–Ni pairs at 2.65 Å and in none at 3.49 Å. The spins form alternating (001) layers, 2.7 Å apart. The moments within atomic spheres, whose radii are about 0.4 of each atom's shortest bond and so grow with it, are Ni ±0.68 μB. DFT often gives a metal weak moments that the real one lacks, so these may not be real.", "This is the lowest state found from eight collinear starts. On the structure relaxed from parallel spins, rougher runs with fewer k-points give the states these energies in meV per Ni, by the share of Ni–Ni pairs that are opposed: this order (all at 2.63 Å and all at 4.36 Å), −5.7; no moments, 0. With each relaxed and with the full k-points, this state lies 9.9 meV per Ni below the state without moments.", "Band gap (RPBE): none, so it is a metal. The density of states at the Fermi level, averaged over about 0.1 eV, is 0.43 per eV per atom."]}, "run_times": {"this_calculation": ["RPBE single point, 10 runs: from 3 s (4 atoms, 700 k-points, light settings) to 9 s (8 atoms, 400 k-points, spin-polarised, light settings) on 4 vCPUs (AMD EPYC), summing to 51 s.", "RPBE relaxation, 4 runs (4 atoms): from 6 s (968 k-points, 6 steps) to 9 s (847 k-points, spin-polarised, 5 steps) on 4 vCPUs (AMD EPYC), summing to 30 s.", "RPBE relaxation (4 atoms, 4,693 k-points, spin-polarised, 5 steps): 12 s on 16 vCPUs (AMD EPYC).", "RPBE single point with band energies (4 atoms, 4,693 k-points, bands at 491 k-points, spin-polarised): 10 s on 16 vCPUs (AMD EPYC).", "Together these used 11 vCPU-minutes."]}}